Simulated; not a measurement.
{"formula": "FeSO4", "space_group": "Cmcm", "property": "relaxed structure and formation energy", "method": {"name": "r²SCAN+U (U = 2.5 eV on Fe)", "program": "dft", "known_error": "On oxides and halides with a U in our tests, it missed measured formation enthalpies by 0.03 eV per atom and volumes by 1% on average. Its competing phases and elements may have used any of our builds. Put on one zero, their energies agreed within 0.13 meV per atom in nine of ten, but about one magnetic run in fifty ended in another state."}, "notes": ["A learned potential took the relaxation's first steps, and DFT finished it. No distortion of lower symmetry was looked for, except any that an order of spins or orbitals brings, so the crystal may be unstable against one.", "The hull is built from a list of measured and predicted phases of these elements, in the same method. Most of those were relaxed by a learned potential and then loosely by DFT, which in a few left the potential's cell as it was.", "The energies of the metals with a U, and of O₂, F₂ and Cl₂, each have a shift that is fitted to measured formation enthalpies.", "A label such as O1 counts that element's sites, in the structure's order.", "A crystal with this formula and space group has been made, but this one began from another, predicted structure, and needn't have the same arrangement of atoms.", "The formation energy is relative to Fe's fitted energy, orthorhombic S₈ and O₂'s fitted energy.", "Its gap is called direct or indirect in the zone of the magnetic cell, which is twice as large as the crystal's primitive cell and folds its bands.", "In our tests on oxides, the gap in r²SCAN with a U missed measured ones by 0.5 eV on average, and was about as often too wide as too narrow.", "r²SCAN+U can choose the wrong magnetic order, or give one to a crystal that really has none."], "caution": "Some of these results are doubtful; see the notes after them.", "values": {"formation_energy_eV_per_atom": -1.597, "energy_above_hull_meV_per_atom": 45, "band_gap_eV": 3.45, "gap_is_direct": false, "least_direct_gap_eV": 3.47, "density_g_per_cm3": 3.53, "volume_Å3_per_atom": 11.91, "magnetic_order": "antiferromagnetic", "kind_of_order_is_decided_in_this_method": true, "net_moment_μB_per_formula_unit": 0.0, "dimensions_of_bonding": 3, "is_polar": false, "nearest_neighbours_Å": {"S–O": 1.46, "Fe–O": 2.05}, "neighbours": {"Fe": "6 O (2 at 2.05, 2 at 2.11 and 2 at 2.32 Å)", "S": "4 O (2 at 1.46 and 2 at 1.49 Å)", "O1": "1 S at 1.49 Å and 2 Fe at 2.05 and 2.32 Å", "O2": "1 S at 1.46 Å and 1 Fe at 2.11 Å (S–O–Fe 136°)"}, "shortest_distances_of_other_pairs_Å": {"Fe–Fe": 3.45}, "lowest_mixture_of_other_formulas": [{"formula": "Fe2(SO4)3", "space_group": "R-3", "share_of_atoms": 0.787, "formation_energy_eV_per_atom": -1.604, "structure_is_from": "the Materials Project"}, {"formula": "Fe2O3", "space_group": "R-3c", "share_of_atoms": 0.185, "formation_energy_eV_per_atom": -1.703, "structure_is_from": "the Materials Project"}, {"formula": "S", "share_of_atoms": 0.028}], "energy_above_that_mixture_meV_per_atom": -19}, "measured": ["Measured: density 3.65 g/cm³ (α, CrVO4 type, powder, X-ray density).", "Measured: formation enthalpy -928.85 kJ/mol (298 K).", "Measured: formation enthalpy -932 kJ/mol, or -1.61 eV/atom (powder, 298.15 K, enthalpy of solution).", "Measured on FeSO4 (Pnma): volume 11.81 Å³/atom (293 K, diffraction)."], "structure": {"cell": {"a": 6.551, "b": 6.965, "c": 6.265}, "sites": [["Fe", "4c", 0, 0.1041, 0.25], ["S", "4c", 0, 0.6811, 0.25], ["O", "8f", 0, 0.1847, 0.5639], ["O", "8g", 0.1816, 0.5594, 0.25]], "relaxed_in": "r²SCAN+U (U = 2.5 eV on Fe)", "before_relaxation": {"source": "a calculated one from the Alexandria database", "space_group": "Cmcm", "cell": {"a": 6.605, "b": 7.312, "c": 6.352}, "sites": [["Fe", "4c", 0, 0.1002, 0.25], ["S", "4c", 0, 0.6933, 0.25], ["O", "8f", 0, 0.1772, 0.5655], ["O", "8g", 0.1808, 0.5764, 0.25]]}}, "notes_on_the_results": {"notes": ["Through its 6 O, Fe shares edges with 2 Fe and 1 S, and corners with 4 S. Through its 4 O, S shares an edge with 1 Fe, and corners with 4 Fe.", "The crystal lies 45 meV per atom above another structure of this formula, one from the Materials Project in space group Cmcm too but with its atoms arranged differently. That structure has a formation energy of −1.642 eV per atom and 11.6 Å³ per atom, and is listed with 12 atoms in its primitive cell. On its own mesh of k-points, that structure's gap is 3.5 eV in r²SCAN+U (a full calculation may find another magnetic order, and a gap that differs by about 1 eV).", "Occupations of the d shells' natural orbitals, out of 1 for each spin, with U = 2.5 eV on Fe: Fe, majority 1.00 × 3, 0.99 × 2 and minority 0.99, 0.09, 0.06, 0.04, 0.03.", "The electrons with a U may settle in several states, and this is the lowest that a search found in this cell."]}, "run_times": {"relaxation_and_ground_state": ["The learned potential PET-OMat, first guess at the structure, which DFT may not use (12 atoms): 12 s on 4 vCPUs (AMD EPYC).", "r²SCAN+U single point, 16 runs: from 8 s (12 atoms, 72 k-points, light settings) to 29 s (12 atoms, 256 k-points, spin-polarised) on 4 vCPUs (Intel Xeon), summing to 5.2 min.", "r²SCAN+U single point, 2 runs (24 atoms, spin-polarised): 14 s (32 k-points, light settings) and 43 s (128 k-points) on 16 vCPUs (Intel Xeon).", "r²SCAN+U search for the lowest filling of the orbitals, 2 runs (spin-polarised, light settings): 23 s (24 atoms, 12 k-points) and 49 s (12 atoms, 3×3×3 k-mesh) on 4 vCPUs (Intel Xeon).", "r²SCAN+U relaxation, 2 runs (12 atoms, spin-polarised): 6 s (72 k-points, 2 steps) and 20 s (60 k-points, 9 steps) on 16 vCPUs (Intel Xeon).", "r²SCAN+U single point with band energies, 2 runs (24 atoms, 128 k-points, spin-polarised): 38 s (bands at 42 k-points) and 74 s (bands at 164 k-points) on 16 vCPUs (Intel Xeon).", "Together these used 78 vCPU-minutes."]}}